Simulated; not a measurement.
{"formula": "Ti5VMn4", "space_group": "P4/mmm", "property": "relaxed structure and formation energy", "method": {"name": "r²SCAN", "program": "dft", "known_error": "On magnetic metals in our tests, it missed measured formation enthalpies by 0.08 eV per atom and volumes by 2% on average. Its competing phases and elements may have used any of our builds. Put on one zero, their energies agreed within 0.13 meV per atom in nine of ten, but about one magnetic run in fifty ended in another state."}, "notes": ["A learned potential took the relaxation's first steps, and DFT finished it. No distortion of lower symmetry was looked for, except any that an order of spins or orbitals brings, so the crystal may be unstable against one.", "The hull is built from a list of measured and predicted phases of these elements, in the same method. Most of those were relaxed by a learned potential and then loosely by DFT, which in a few left the potential's cell as it was.", "In our tests the cohesive energies of 22 transition metals missed by 0.4 eV per atom on average, and a compound carries its elements' errors in proportion.", "The states at the Fermi level are averaged over about 0.1 eV.", "A label such as Ti1 counts that element's sites, in the structure's order.", "The formation energy is relative to ω-Ti (lower in r²SCAN than its usual form), bcc V and antiferromagnetic δ-Mn (lower in r²SCAN than its usual form).", "Our list of phases has no other structure of this formula, so none was compared.", "r²SCAN can give a metal moments that are too large, or that the real one lacks, and can choose the wrong order."], "structure": {"cell": {"a": 3.112, "c": 15.252}, "sites": [["Ti", "1a", 0, 0, 0], ["Ti", "2g", 0, 0, 0.1951], ["Ti", "2g", 0, 0, 0.3948], ["V", "1d", 0.5, 0.5, 0.5], ["Mn", "2h", 0.5, 0.5, 0.0988], ["Mn", "2h", 0.5, 0.5, 0.2944]], "relaxed_in": "r²SCAN", "before_relaxation": {"source": "a calculated one from the Alexandria database", "space_group": "P4/mmm", "cell": {"a": 2.987, "c": 15.363}, "sites": [["Ti", "1a", 0, 0, 0], ["Ti", "2g", 0, 0, 0.1949], ["Ti", "2g", 0, 0, 0.386], ["V", "1d", 0.5, 0.5, 0.5], ["Mn", "2h", 0.5, 0.5, 0.0973], ["Mn", "2h", 0.5, 0.5, 0.2942]]}}, "values": {"formation_energy_eV_per_atom": -0.077, "energy_above_hull_meV_per_atom": 48, "cohesive_energy_eV_per_atom": 4.18, "band_gap_eV": 0.0, "states_at_fermi_level_per_eV_per_atom": 1.05, "unenhanced_sommerfeld_coefficient_mJ_per_K2_per_mol_of_atoms": 2.46, "density_g_per_cm3": 5.73, "volume_Å3_per_atom": 14.77, "magnetic_order": "ferrimagnetic", "kind_of_order_is_decided_in_this_method": true, "net_moment_μB_per_formula_unit": 2.12, "dimensions_of_bonding": 3, "is_polar": false, "nearest_neighbours_Å": {"Ti–Mn": 2.65, "Ti–V": 2.72}, "neighbours": {"Ti1": "8 Mn at 2.67 Å and 6 Ti (2 at 2.98 and 4 at 3.11 Å)", "Ti2": "8 Mn (4 at 2.65 and 4 at 2.67 Å) and 6 Ti (1 at 2.98, 1 at 3.05 and 4 at 3.11 Å)", "Ti3": "4 Mn at 2.68 Å, 4 V at 2.72 Å and 6 Ti (1 at 3.05, 4 at 3.11 and 1 at 3.21 Å)", "V": "8 Ti at 2.72 Å, 4 V at 3.11 Å and 2 Mn at 3.14 Å", "Mn1": "8 Ti (4 at 2.65 and 4 at 2.67 Å) and 6 Mn (1 at 2.98, 1 at 3.01 and 4 at 3.11 Å)", "Mn2": "8 Ti (4 at 2.67 and 4 at 2.68 Å), 5 Mn (1 at 2.98 and 4 at 3.11 Å) and 1 V at 3.14 Å"}, "lowest_mixture_of_other_formulas": [{"formula": "Ti2VMn3", "space_group": "P4/mmm", "share_of_atoms": 0.6, "formation_energy_eV_per_atom": -0.166, "structure_is_from": "Alexandria"}, {"formula": "TiMn", "space_group": "Pm-3m", "share_of_atoms": 0.2, "formation_energy_eV_per_atom": -0.124, "structure_is_by_analogy": true}, {"formula": "Ti", "share_of_atoms": 0.2}], "energy_above_that_mixture_meV_per_atom": 48}, "run_times": {"relaxation_and_ground_state": ["The learned potential PET-OMat, first guess at the structure, which DFT may not use (10 atoms): 9 s on 4 vCPUs (AMD EPYC).", "r²SCAN single point, 3 runs (10 atoms, spin-polarised): from 48 s (288 k-points, light settings) to 2.8 min (64 k-points) on 4 vCPUs (AMD EPYC), summing to 5.3 min.", "r²SCAN single point (20 atoms, 144 k-points, spin-polarised, light settings): 38 s on 16 vCPUs (AMD EPYC).", "r²SCAN relaxation, 3 runs: from 14 s (10 atoms, 288 k-points, 7 steps) to 2.1 min (20 atoms, 144 k-points, spin-polarised, 17 steps) on 16 vCPUs, summing to 3.0 min.", "r²SCAN single point, 43 runs (10 atoms): from 13 s (324 k-points, light settings) to 90 s (324 k-points, spin-polarised, light settings) on 4 vCPUs, summing to 23 min.", "r²SCAN single point, 20 runs (20 atoms, spin-polarised): from 15 s (196 k-points, light settings) to 63 s (200 k-points, light settings) on 16 vCPUs (AMD EPYC), summing to 9.8 min.", "r²SCAN single point with band energies (10 atoms, 576 k-points, bands at 162 k-points, spin-polarised): 22 s on 16 vCPUs (AMD EPYC).", "Together these used 5.6 vCPU-hours."]}}